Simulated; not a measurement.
{"material": "amorphous Hf₀.₆Si₀.₄O₁.₄₅N₀.₃₆ on InAlAs₂", "family": "amorphous insulators on silicon, germanium and other cubic channels", "design": {"channel": "InAlAs2", "host": "Hf", "guest": "Si", "share": 0.4, "nitrogen": 0.2}, "what": "one cell of amorphous Hf₀.₆Si₀.₄O₁.₄₅N₀.₃₆", "formula": "Hf23N14O55Si15", "method": "Quenched from the melt with the learned potential PET-MAD, which also gave the vibrations, and relaxed with its cell in r²SCAN (our DFT code). The gap with vibrations is from one snapshot, so its difference from the gap at rest is noisy. A gap is at Γ. It passes over one filled level for every 20 anions, and up to as many empty ones that are spread over fewer than ten atoms. The optical permittivity is from r²SCAN in VASP.", "check_against_measurements": {"summary": "This method failed its check, against internal photoemission from one group on 12 channels and photoemission from seven groups on silicon. Between channels, a change in the insulator's conduction edge over the channel's valence edge was 0.68 eV off (root mean square), where 0.5 was allowed and predicting no change gives 0.70. A change of insulator was 0.69 eV off for electrons, against 0.64, and 0.87 for holes, against 0.92. Without silica, both were about twice as far off as predicting no change. Against internal photoemission, the conduction edges of insulators other than silica lay 0.5 eV too low on silicon, on average, and 0.5 eV too high on germanium. Barriers for holes were 0.7 eV too high on average, and Al₂O₃'s and HfO₂'s on silicon 0.9 to 2.3 eV too high. Nine of the alloy channels weren't compared, SiGe among them. The channel's gap, which the barrier for electrons subtracts, is unchecked, as are the density, the permittivity and the bonds.", "properties": {}}, "caveats": ["By our own rule, a cell is partly crystallised if its cations' strongest Bragg peak is over half a perfect crystal's. Glassy ones have 0.15 to 0.4 of it, and some lie between.", "The hybrid's gaps of these glasses can miss those of real films by about 2 eV either way. Silica's is 9.9 eV against a measured 8.9 (Afanas'ev and Stesmans, 2000)."], "quench_ps": 13.8, "partly_crystallised": false, "density_g_cm3": 6.536, "optical_permittivity_zz": 3.745, "gap_ev": {"r2scan": 4.018, "hse06": 4.94, "dielectric_dependent_pbe0": 5.846, "dielectric_dependent_pbe0_with_vibrations": 5.91}, "cations": {"Hf": {"anions_around": 5.87, "median_bond_angstrom": 2.103}, "Si": {"anions_around": 4.0, "median_bond_angstrom": 1.661}}, "largest_force_left_ev_angstrom": 0.038, "structure_from_learned_potential": {"lattice_angstrom": [[11.255, 0.0, 0.0], [0.0, 11.255, 0.0], [0.0, 0.0, 11.255]], "sites_fractional": [["Hf", 0.3069, 0.7527, 0.9114], ["O", 0.1553, 0.68, 0.4545], ["O", 0.6302, 0.7207, 0.7195], ["Hf", 0.8631, 0.1564, 0.4758], ["O", 0.3769, 0.5659, 0.3668], ["O", 0.1574, 0.1092, 0.9841], ["O", 0.8657, 0.1701, 0.303], ["Si", 0.8877, 0.3334, 0.7078], ["O", 0.9664, 0.6298, 0.7441], ["O", 0.2588, 0.3792, 0.2494], ["O", 0.6854, 0.0952, 0.7108], ["O", 0.3334, 0.8807, 0.4968], ["O", 0.4151, 0.8113, 0.2383], ["N", 0.8039, 0.8326, 0.8225], ["Si", 0.4367, 0.831, 0.0989], ["Hf", 0.4125, 0.4071, 0.4583], ["Si", 0.6671, 0.9222, 0.2071], ["O", 0.5164, 0.365, 0.3134], ["Hf", 0.2613, 0.7601, 0.5905], ["Hf", 0.5941, 0.4351, 0.1576], ["O", 0.0379, 0.4533, 0.2624], ["Hf", 0.5051, 0.18, 0.2849], ["Hf", 0.2255, 0.0364, 0.1204], ["Si", 0.6742, 0.8566, 0.7373], ["O", 0.7456, 0.0921, 0.946], ["O", 0.5861, 0.4273, 0.5314], ["O", 0.6192, 0.6782, 0.4854], ["Si", 0.6865, 0.4121, 0.8632], ["N", 0.0252, 0.3912, 0.684], ["O", 0.2378, 0.4117, 0.8198], ["O", 0.6575, 0.2654, 0.1742], ["N", 0.465, 0.0474, 0.6098], ["Hf", 0.7591, 0.8145, 0.4599], ["Hf", 0.995, 0.6726, 0.5525], ["O", 0.7662, 0.443, 0.3833], ["Si", 0.0859, 0.6433, 0.0653], ["O", 0.9875, 0.5042, 0.483], ["N", 0.3331, 0.9137, 0.0244], ["N", 0.954, 0.6887, 0.1371], ["Si", 0.3708, 0.0196, 0.4843], ["Hf", 0.8903, 0.5385, 0.3098], ["O", 0.5895, 0.5966, 0.2257], ["Hf", 0.5166, 0.7005, 0.3358], ["Hf", 0.4234, 0.994, 0.7827], ["Si", 0.0698, 0.3906, 0.535], ["Si", 0.3119, 0.5121, 0.74], ["O", 0.8284, 0.4306, 0.8084], ["Hf", 0.7185, 0.9182, 0.9623], ["N", 0.8098, 0.3088, 0.5797], ["O", 0.6819, 0.1135, 0.4786], ["Si", 0.7472, 0.1647, 0.8192], ["Hf", 0.0015, 0.8134, 0.8076], ["Hf", 0.7904, 0.1561, 0.1496], ["O", 0.6249, 0.5138, 0.7847], ["Hf", 0.2054, 0.5455, 0.3289], ["O", 0.4029, 0.4505, 0.6475], ["O", 0.1927, 0.5858, 0.6916], ["O", 0.9172, 0.2548, 0.0736], ["O", 0.09, 0.9335, 0.1888], ["O", 0.3764, 0.6082, 0.8226], ["N", 0.8043, 0.939, 0.133], ["O", 0.582, 0.8799, 0.0882], ["N", 0.1224, 0.7184, 0.9325], ["O", 0.0867, 0.8016, 0.6519], ["N", 0.8907, 0.2021, 0.7869], ["O", 0.8777, 0.9301, 0.389], ["N", 0.6566, 0.8251, 0.3136], ["O", 0.763, 0.5405, 0.6042], ["O", 0.4059, 0.669, 0.5844], ["Si", 0.6151, 0.0557, 0.5901], ["N", 0.0179, 0.509, 0.0043], ["O", 0.8999, 0.7016, 0.3885], ["Si", 0.9979, 0.1018, 0.7338], ["O", 0.8059, 0.6274, 0.9433], ["O", 0.0062, 0.984, 0.8172], ["O", 0.811, 0.502, 0.154], ["O", 0.2394, 0.0813, 0.4694], ["O", 0.1889, 0.6237, 0.1639], ["O", 0.436, 0.3968, 0.085], ["O", 0.0335, 0.2629, 0.4703], ["O", 0.3118, 0.8529, 0.7576], ["O", 0.4347, 0.7081, 0.0245], ["O", 0.6668, 0.4361, 0.9971], ["O", 0.4574, 0.0323, 0.3718], ["O", 0.9525, 0.0681, 0.6012], ["Hf", 0.2271, 0.2243, 0.8716], ["Hf", 0.5507, 0.5843, 0.6285], ["O", 0.6586, 0.2767, 0.8304], ["N", 0.3597, 0.1732, 0.1733], ["O", 0.3766, 0.1471, 0.8502], ["N", 0.2086, 0.4082, 0.4745], ["Hf", 0.9411, 0.8613, 0.2324], ["O", 0.8479, 0.7541, 0.6099], ["Hf", 0.0597, 0.327, 0.1341], ["Hf", 0.2014, 0.2308, 0.3846], ["Si", 0.7335, 0.4247, 0.5219], ["Hf", 0.7835, 0.6298, 0.7639], ["N", 0.5796, 0.9214, 0.8357], ["O", 0.1274, 0.1655, 0.741], ["O", 0.6704, 0.9127, 0.5983], ["O", 0.383, 0.2408, 0.4279], ["Hf", 0.0751, 0.5075, 0.8195], ["O", 0.2161, 0.3252, 0.0353], ["O", 0.6333, 0.0598, 0.2222], ["Si", 0.3287, 0.3179, 0.1344], ["Si", 0.8816, 0.5776, 0.0528], ["O", 0.119, 0.1874, 0.229]]}, "structure_after_r2scan": {"lattice_angstrom": [[10.963, 0.23, -0.289], [0.23, 11.908, -0.12], [-0.289, -0.12, 10.916]], "sites_fractional": [["Hf", 0.2947, 0.7986, 0.885], ["O", 0.1682, 0.6616, 0.4649], ["O", 0.634, 0.7181, 0.7097], ["Hf", 0.8638, 0.1677, 0.4841], ["O", 0.3735, 0.5378, 0.3743], ["O", 0.1528, 0.115, 0.9824], ["O", 0.8704, 0.146, 0.3076], ["Si", 0.9022, 0.3143, 0.7411], ["O", 0.9741, 0.6084, 0.7753], ["O", 0.2415, 0.4041, 0.2054], ["O", 0.6505, 0.1019, 0.71], ["O", 0.3067, 0.8794, 0.4512], ["O", 0.4168, 0.7968, 0.2236], ["N", 0.7963, 0.8208, 0.8414], ["Si", 0.4363, 0.8327, 0.0868], ["Hf", 0.4102, 0.3944, 0.4651], ["Si", 0.6625, 0.9294, 0.2198], ["O", 0.5036, 0.3583, 0.3071], ["Hf", 0.2792, 0.7702, 0.5734], ["Hf", 0.5786, 0.4332, 0.1603], ["O", 0.0377, 0.4504, 0.2852], ["Hf", 0.4882, 0.189, 0.2628], ["Hf", 0.2425, 0.0505, 0.1271], ["Si", 0.6726, 0.847, 0.7384], ["O", 0.7276, 0.0946, 0.9475], ["O", 0.5874, 0.4204, 0.5418], ["O", 0.6593, 0.6594, 0.4695], ["Si", 0.6933, 0.4126, 0.8738], ["N", 0.0555, 0.3533, 0.7325], ["O", 0.2853, 0.4901, 0.8585], ["O", 0.6426, 0.2588, 0.1713], ["N", 0.4734, 0.0223, 0.5573], ["Hf", 0.7855, 0.792, 0.464], ["Hf", 0.0238, 0.6416, 0.5803], ["O", 0.7659, 0.401, 0.3968], ["Si", 0.0964, 0.6702, 0.0673], ["O", 0.9923, 0.4758, 0.5237], ["N", 0.3316, 0.9266, 0.0218], ["N", 0.9618, 0.729, 0.1232], ["Si", 0.3507, 0.0072, 0.4483], ["Hf", 0.8829, 0.5107, 0.3508], ["O", 0.5737, 0.5855, 0.2328], ["Hf", 0.5212, 0.7056, 0.3416], ["Hf", 0.4286, 0.0149, 0.7418], ["Si", 0.0855, 0.3711, 0.5708], ["Si", 0.3083, 0.5474, 0.7301], ["O", 0.8415, 0.4138, 0.8336], ["Hf", 0.7091, 0.9255, 0.9649], ["N", 0.8166, 0.3036, 0.6071], ["O", 0.6913, 0.1061, 0.4744], ["Si", 0.7309, 0.1661, 0.8198], ["Hf", 0.9908, 0.8011, 0.8027], ["Hf", 0.7833, 0.1568, 0.1484], ["O", 0.6323, 0.5159, 0.7922], ["Hf", 0.2037, 0.5458, 0.3173], ["O", 0.4058, 0.4919, 0.6389], ["O", 0.1658, 0.5468, 0.6776], ["O", 0.9041, 0.2669, 0.0954], ["O", 0.103, 0.9651, 0.1886], ["O", 0.3453, 0.6785, 0.7412], ["N", 0.7959, 0.9558, 0.1425], ["O", 0.5826, 0.878, 0.0903], ["N", 0.1318, 0.7332, 0.9336], ["O", 0.1115, 0.7771, 0.6681], ["N", 0.8849, 0.1816, 0.8001], ["O", 0.9099, 0.8784, 0.3859], ["N", 0.6529, 0.8363, 0.33], ["O", 0.7669, 0.5294, 0.6134], ["O", 0.4406, 0.6986, 0.5214], ["Si", 0.6259, 0.039, 0.5742], ["N", 0.0288, 0.5353, 0.0297], ["O", 0.9096, 0.6607, 0.4209], ["Si", 0.979, 0.0752, 0.7357], ["O", 0.7957, 0.6216, 0.9604], ["O", 0.9898, 0.9638, 0.8175], ["O", 0.8261, 0.5442, 0.1831], ["O", 0.2347, 0.0801, 0.5001], ["O", 0.1971, 0.6503, 0.1803], ["O", 0.4257, 0.4156, 0.0607], ["O", 0.035, 0.2539, 0.498], ["O", 0.3127, 0.8934, 0.7255], ["O", 0.4299, 0.7302, 0.985], ["O", 0.6791, 0.4314, 0.0146], ["O", 0.3642, 0.0447, 0.3044], ["O", 0.9226, 0.05, 0.5977], ["Hf", 0.2001, 0.2064, 0.8537], ["Hf", 0.5635, 0.5896, 0.6097], ["O", 0.6571, 0.2856, 0.8326], ["N", 0.3592, 0.2043, 0.1261], ["O", 0.3628, 0.1555, 0.8131], ["N", 0.2199, 0.3762, 0.4987], ["Hf", 0.9582, 0.884, 0.2174], ["O", 0.8777, 0.7458, 0.6377], ["Hf", 0.0566, 0.3402, 0.1399], ["Hf", 0.1993, 0.2171, 0.4075], ["Si", 0.7369, 0.4102, 0.5421], ["Hf", 0.7882, 0.6226, 0.7821], ["N", 0.572, 0.9221, 0.8226], ["O", 0.113, 0.1219, 0.7266], ["O", 0.6943, 0.9077, 0.6025], ["O", 0.3859, 0.2317, 0.4177], ["Hf", 0.1017, 0.4937, 0.8559], ["O", 0.1867, 0.3404, 0.9922], ["O", 0.6114, 0.0581, 0.2312], ["Si", 0.3167, 0.3395, 0.0961], ["Si", 0.8913, 0.6055, 0.075], ["O", 0.1288, 0.2097, 0.2345]]}, "run_times": ["r²SCAN and HSE06 on the channel's crystal in our DFT code (8 atoms): 322 s on 16 vCPUs (Intel Xeon).", "melt, quench and vibrations of the glass with PET-MAD, 6 runs (107 atoms): 1,753 to 2,466 s each on 4 vCPUs (AMD EPYC).", "r²SCAN relaxation of the glass in our DFT code, 6 runs (107 atoms): 233 to 1,098 s each on 16 vCPUs (Intel Xeon).", "levels of the glass in our DFT code, once with HSE06 and twice with dielectric-dependent PBE0, 6 runs (107 atoms): 593 to 858 s each on 16 vCPUs (Intel Xeon).", "melt and quench of the insulator on the channel with PET-MAD, 10 runs (248 atoms): 673 to 1,299 s each on 16 vCPUs (AMD EPYC, Intel Xeon).", "r²SCAN relaxation of the stack in our DFT code, 10 runs (248 atoms): 356 to 1,072 s each on 16 vCPUs (AMD EPYC, Intel Xeon)."]}